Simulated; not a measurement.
{"formula": "Li2TaO3", "space_group": "C2/m", "property": "Seebeck coefficient against doping and temperature", "of": {"carriers": "electrons"}, "method": {"name": "Boltzmann equation at a constant relaxation time, on r²SCAN's bands with spin–orbit coupling", "program": "The DFT code and BoltzTraP2 26.3.1", "known_error": "In our tests on 18 doped crystals with gaps under 1 eV in r²SCAN, it missed 76 measured coefficients by 24 μV/K in the median, and nine in ten by under 100."}, "notes": ["BoltzTraP2 interpolated the bands from 309 k-points that symmetry leaves distinct, and misses further points near the edges by about 1 meV.", "Each mass is that of one parabolic band with as many electrons and the same conductivity or Seebeck coefficient. Those are of the electrons alone, and count the undoped crystal's own among them.", "The values without an axis are for grains of all orientations side by side. In so low a symmetry the axes are the conductivity's principal ones, which are found anew at each doping and temperature.", "While one sign of carrier conducts, the coefficient depends on how the relaxation time changes with energy, and not on its length. The second set of values has scattering in proportion to the density of states, which in doped crystals missed measurements by more, nearly always falling short, and sometimes had the wrong sign.", "The highest power factor is sought among the dopings of 10¹⁷ to 10²¹ per cm³ that give the coefficient the carriers' own sign, and leave the Fermi level within 0.5 eV of the gap.", "Doping only moves the Fermi level in the static crystal's bands, which is crude at 10²¹ per cm³. Phonon drag and polarons are left out, and whether the crystal can be so doped or so heated isn't calculated."], "caution": "Some of these results are doubtful; see the notes after them.", "values": {"net_doping_per_cm3": [1e+18, 1e+19, 1e+20, 1e+21], "seebeck_coefficient_microvolt_per_K": {"300 K": [-643, -446, -253, -88], "600 K": [-454, -522, -330, -141], "900 K": [-8, -213, -357, -172]}, "seebeck_coefficient_with_scattering_by_density_of_states_microvolt_per_K": {"300 K": [-583, -386, -198, -66], "600 K": [-338, -476, -287, -110], "900 K": [51, -142, -317, -139]}, "seebeck_coefficient_by_axis_microvolt_per_K": {"best conducting": {"300 K": [-651, -453, -260, -93], "600 K": [-560, -532, -337, -147], "900 K": [-71, -315, -369, -178]}, "second": {"300 K": [-650, -452, -259, -91], "600 K": [-539, -526, -333, -142], "900 K": [382, -349, -358, -169]}, "third": {"300 K": [-609, -411, -216, -51], "600 K": [-9, -468, -288, -105], "900 K": [-330, 229, -286, -143]}}, "conductivity_over_relaxation_time_1e18_per_ohm_m_s": {"300 K": [0.014, 0.14, 1.4, 12], "600 K": [0.017, 0.12, 1.2, 11], "900 K": [0.19, 0.22, 1.0, 9.3]}, "conductivity_over_relaxation_time_by_axis_1e18_per_ohm_m_s": {"best conducting": {"300 K": [0.021, 0.21, 2.0, 19], "600 K": [0.025, 0.19, 1.9, 18], "900 K": [0.26, 0.31, 1.7, 16]}, "second": {"300 K": [0.014, 0.14, 1.4, 13], "600 K": [0.018, 0.13, 1.2, 12], "900 K": [0.17, 0.21, 1.1, 9.9]}, "third": {"300 K": [0.0069, 0.069, 0.64, 3.6], "600 K": [0.0094, 0.043, 0.41, 3.0], "900 K": [0.16, 0.14, 0.31, 2.4]}}, "undoped_seebeck_coefficient_microvolt_per_K": {"600 K": 15, "900 K": 18}, "undoped_seebeck_coefficient_with_scattering_by_density_of_states_microvolt_per_K": {"600 K": 142, "900 K": 74}, "undoped_seebeck_coefficient_by_axis_microvolt_per_K": {"best conducting": {"600 K": -24, "900 K": -38}, "second": {"600 K": 475, "900 K": 394}, "third": {"600 K": -468, "900 K": -324}}, "undoped_conductivity_over_relaxation_time_1e18_per_ohm_m_s": {"600 K": 0.013, "900 K": 0.2}, "undoped_conductivity_over_relaxation_time_by_axis_1e18_per_ohm_m_s": {"best conducting": {"600 K": 0.017, "900 K": 0.26}, "second": {"600 K": 0.012, "900 K": 0.18}, "third": {"600 K": 0.0099, "900 K": 0.15}}, "undoped_carriers_of_each_sign_per_cm3": {"600 K": 5.2e+17, "900 K": 9.2e+18}, "fermi_level_above_the_conduction_band_bottom_eV": {"300 K": [-0.13, -0.07, 0.0, 0.1], "600 K": [-0.31, -0.2, -0.07, 0.08], "900 K": [-0.35, -0.31, -0.16, 0.04]}, "conductivity_mass_in_electron_masses": {"300 K": [2.0, 2.0, 2.1, 2.4], "600 K": [2.4, 2.4, 2.4, 2.6], "900 K": [2.8, 2.8, 2.8, 3.0]}, "seebeck_mass_in_electron_masses": {"300 K": [3.2, 3.2, 3.2, 3.1], "600 K": [3.0, 3.0, 3.0, 2.8], "900 K": [2.7, 2.7, 2.7, 2.5]}, "highest_power_factor_over_relaxation_time_1e10_W_per_m_K2_s": {"300 K": 11, "600 K": 22, "900 K": 28}, "doping_at_that_power_factor_per_cm3": {"300 K": 4e+20, "600 K": 7e+20, "900 K": 9e+20}, "seebeck_coefficient_at_that_power_factor_microvolt_per_K": {"300 K": -148, "600 K": -171, "900 K": -182}, "gap_of_these_bands_eV": 0.68}, "structure": {"cell": {"a": 5.231, "b": 8.78, "c": 5.247, "beta": 108.02}, "sites": [["Li", "2a", 0, 0, 0], ["Li", "2d", 0, 0.5, 0.5], ["Li", "4g", 0, 0.3443, 0], ["Ta", "4h", 0, 0.15, 0.5], ["O", "4i", 0.2545, 0, 0.765], ["O", "8j", 0.2365, 0.1743, 0.274]], "relaxed_in": "r²SCAN", "starting_structure": "a calculated one from the Alexandria database"}, "ground_state": {"method": "r²SCAN", "program": "dft", "energy_above_hull_meV_per_atom": 103, "magnetic_order": "none"}, "notes_on_the_results": {"notes": ["The undoped crystal's own electrons and holes change the coefficient by 10 μV/K or more up to 10¹⁸ per cm³ at 600 K and up to 10²⁰ at 900 K, and the second set's often at heavier doping and lower temperature too. Those values hang on the gap, and on giving electrons and holes the same relaxation time. r²SCAN usually makes a gap too narrow. HSE06 gives these bands a gap of 1.46 eV.", "The bands have a gap of 0.68 eV, against a gap of 0.68 eV without spin–orbit coupling.", "Within 0.3 eV of their bottom, the conduction bands have minima at the zone-boundary point k = (0.5, 0.5, −0.5) (2 valleys). Here k is in the reciprocal axes of the conventional cell. Valleys with a barrier of under 15 meV between them count as one.", "The undoped values hang on the gap, and the coefficient above all on the assumption that electrons and holes have the same relaxation time. At 300 K the gap is too wide for the sums to give them.", "The remaining notes are on the crystal's structure and ground state.", "At its size, the gap in r²SCAN is typically 20 to 40% too narrow, by our tests, and can be under half the real one."]}, "run_times": {"this_property": ["r²SCAN+SOC single point with band energies, 2 runs (12 atoms, 180 k-points): 17 s (bands at 102 k-points) and 24 s (bands at 247 k-points) on 16 vCPUs (Intel Xeon).", "BoltzTraP2, band interpolation and Boltzmann transport (12 atoms, 3 bands, 309 irreducible k-points): 3 s on 4 vCPUs (AMD EPYC).", "BoltzTraP2, band interpolation and search for valleys (12 atoms, 3 bands, 309 irreducible k-points): 3 s on 4 vCPUs (AMD EPYC).", "Together these used 11 vCPU-minutes."]}}